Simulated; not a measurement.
{"formula": "NbOIBrCl", "space_group": "C2", "property": "orbital make-up of the electronic states", "method": {"name": "r²SCAN+rVV10, with Löwdin's projections of the states", "program": "our DFT code", "known_error": "In our tests on 61 crystals, our DFT code and VASP agreed within 0.05 eV on a centre and 1 point on a share nine times in ten, but another choice of orbitals often changes a share by 10 to 60% of itself, and typically moves a centre by 0.1 eV, or by 0.3 for an early metal's d and 0.7 for a metal's p."}, "notes": ["Our DFT code projects the states on free atoms' orbitals, made orthogonal by Löwdin's method, and our own script averages over energy, so counts and shares are approximate.", "A shell's centre is the mean energy of the middle 80% of its filled states, over all its element's atoms, and its marks are the means around their 10% and 90% points. Its count includes its share of the bonds, so a formally empty shell has one too.", "What a shell has below the lowest energy that is counted, as in the 2s bands of N, O and F, is left out, so its count can be short.", "Energies are from the valence-band top, and states are counted down to −12 eV. A shell may have gaps between its marks, so its centre is a mean and needn't be a level. Weight in a distant band can pull a mark far out, and the centre too.", "The shares of the highest filled and the lowest empty state are means over any states that are degenerate with them. Those within 0.3 eV can differ, since a flatter band nearby can outweigh that state.", "The rest of the states lies in shells that aren't named, such as most elements' outer s, or in no orbital, as between the atoms. Most metals' empty p shells aren't projected on, so their neighbours' counts and shares take in part of that weight.", "These states are calculated without spin–orbit coupling, which would split Br 4p and I 5p.", "The remaining notes are on the crystal's structure and ground state.", "The gap of a halide in r²SCAN+rVV10 is typically 25 to 35% too narrow, by our tests.", "With spin–orbit coupling a gap in r²SCAN+rVV10 is usually too narrow, so it needn't be nearer the real one than the gap without."], "structure": {"cell": {"a": 14.048, "b": 3.879, "c": 11.758, "beta": 121.7}, "sites": [["Nb", "4c", 0.1232, 0, 0.1873], ["O", "4c", 0.115, 0.5366, 0.173], ["I", "4c", 0.1579, 0.5421, 0.7101], ["Br", "4c", 0.1157, 0.0436, 0.3896], ["Cl", "4c", 0.0902, 0.0492, 0.953]], "relaxed_in": "r²SCAN+rVV10", "starting_structure": "a calculated one from the Open Quantum Materials Database"}, "values": {"filled_shells": {"Nb 4d": {"electrons_per_atom": 3.0, "centre_eV": -3.68, "lower_mark_eV": -5.6, "upper_mark_eV": -1.3}, "O 2p": {"electrons_per_atom": 4.7, "centre_eV": -3.79, "lower_mark_eV": -5.8, "upper_mark_eV": -1.7}, "I 5p": {"electrons_per_atom": 5.1, "centre_eV": -1.37, "lower_mark_eV": -3.1, "upper_mark_eV": -0.3}, "Br 4p": {"electrons_per_atom": 5.2, "centre_eV": -2.15, "lower_mark_eV": -3.7, "upper_mark_eV": -1.0}, "Cl 3p": {"electrons_per_atom": 5.4, "centre_eV": -3.04, "lower_mark_eV": -4.6, "upper_mark_eV": -1.6}}, "shares_within_0.3_eV_of_the_valence_band_top_percent": {"I 5p": 74, "Nb 4d": 15, "O 2p": 5, "Cl 3p": 3, "Br 4p": 2, "the rest": 1}, "shares_within_0.3_eV_of_the_conduction_band_bottom_percent": {"Nb 4d": 68, "I 5p": 13, "Br 4p": 12, "Cl 3p": 3, "the rest": 3}, "shares_of_the_highest_filled_state_percent": {"I 5p": 71, "Nb 4d": 19, "Cl 3p": 6, "O 2p": 2, "the rest": 1}, "shares_of_the_lowest_empty_state_percent": {"Nb 4d": 71, "Br 4p": 11, "I 5p": 9, "Cl 3p": 4, "the rest": 4}}, "ground_state": {"method": "r²SCAN+rVV10", "program": "our DFT code", "energy_above_hull_meV_per_atom": 3, "magnetic_order": "none"}, "run_times": {"this_property": ["Our DFT code, r²SCAN+rVV10 single point with density of states (10 atoms, 7×7×7 k-mesh, 15×15×15 k-mesh for the density of states): 4.5 min on 16 vCPUs (Intel Xeon)."]}}